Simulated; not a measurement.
{"formula": "C36H16F10O2", "space_group": "P-1", "property": "refractive index and optical absorption", "method": {"name": "r²SCAN+rVV10 by independent particles, moved to HSE06's gap, without excitons, local fields, phonons or spin–orbit coupling", "program": "dft", "known_error": "In our tests on three crystals of molecules or rare-gas atoms the refractive index was 6 to 9% too high, partly because their relaxed cells are denser than the measured ones."}, "notes": ["Local fields, which are strong in a molecule or a molecular ion, would lower the index most along its bonds, and can halve the birefringence, though they hardly changed a carbonate's.", "The onsets rest on HSE06's gap, which is too narrow in such crystals, and leave out excitons, which lower a real edge and so take back much of that error, or reverse it. In our two tests, that gap lay 0.3 and 0.4 eV above the measured edge of absorption.", "Coordinates of k are in the reciprocal axes of the conventional cell."], "caution": "The crystal's structure or ground state is in some doubt; see the notes after the results.", "values": {"refractive_index_at_long_wavelengths": 2.02, "electronic_permittivity": 4.06, "refractive_index_at_589_nm": 2.45, "refractive_index_at_589_nm_by_polarisation": {"at 45° from a": 1.58, "at 38° from b": 1.93, "another way at 45° from a": 3.44}, "birefringence_at_long_wavelengths": 0.998, "birefringence_at_589_nm": 1.861, "abbe_number": null, "onset_of_direct_absorption_at_1_per_μm_eV": 2.43, "onset_above_band_gap_eV": 0.01, "onset_of_direct_absorption_at_10_per_μm_eV": 2.43, "direct_absorption_at_589_nm_per_μm": 0, "efficiency_of_an_ideal_solar_cell_0.5_μm_thick_by_direct_absorption_percent": 13.8}, "structure": {"cell": {"a": 4.834, "b": 9.388, "c": 14.427, "alpha": 99.19, "beta": 98.59, "gamma": 97.25}, "sites": [["C", "2i", 0.0236, 0.3549, 0.3646], ["C", "2i", 0.0265, 0.1791, 0.786], ["C", "2i", 0.0591, 0.7704, 0.5989], ["C", "2i", 0.1288, 0.6231, 0.7199], ["C", "2i", 0.132, 0.0186, 0.8966], ["C", "2i", 0.1101, 0.0769, 0.1465], ["C", "2i", 0.1428, 0.2296, 0.4915], ["C", "2i", 0.2152, 0.9174, 0.257], ["C", "2i", 0.2057, 0.1485, 0.8637], ["C", "2i", 0.2722, 0.4417, 0.4281], ["C", "2i", 0.2909, 0.0482, 0.2249], ["C", "2i", 0.2907, 0.8716, 0.6429], ["C", "2i", 0.3473, 0.3695, 0.5039], ["C", "2i", 0.3642, 0.7244, 0.7646], ["C", "2i", 0.4269, 0.5752, 0.4233], ["C", "2i", 0.4686, 0.2431, 0.9123], ["C", "2i", 0.4532, 0.8486, 0.7274], ["C", "2i", 0.4509, 0.6099, 0.1212], ["H", "2i", 0.0659, 0.5297, 0.7517], ["H", "2i", 0.0748, 0.2776, 0.7579], ["H", "2i", 0.1538, 0.1766, 0.119], ["H", "2i", 0.2691, 0.9919, 0.9557], ["H", "2i", 0.3458, 0.8899, 0.3173], ["H", "2i", 0.346, 0.9656, 0.6111], ["H", "2i", 0.3714, 0.6334, 0.3661], ["H", "2i", 0.4769, 0.7071, 0.8315], ["O", "2i", 0.3737, 0.782, 0.0205], ["F", "2i", -0.0097, 0.7751, 0.4308], ["F", "2i", 0.1937, 0.5444, 0.0793], ["F", "2i", 0.2774, 0.1086, 0.486], ["F", "2i", 0.3643, 0.4812, 0.9001], ["F", "2i", 0.4571, 0.626, 0.2165]], "relaxed_in": "r²SCAN+rVV10", "starting_structure": "a measured one from the Crystallography Open Database"}, "ground_state": {"method": "r²SCAN+rVV10", "program": "dft", "energy_above_hull_meV_per_atom": 266, "magnetic_order": "none"}, "notes_on_the_results": {"notes": ["Every transition is moved up by 0.55 eV, which makes the least direct gap 2.43 eV, as in HSE06. That is also its band gap, to within 0.02 eV.", "The transition across r²SCAN+rVV10's least direct gap, at the zone-boundary point k = (0.5, 0, 0), is allowed: its Kane energy 2|p|²/m is 2.54 eV, as a mean over polarisations.", "Some polarisation reaches 1 per μm at 2.43 eV, and at 3.32 eV all of them do, a spread of 0.89 eV. The first polarisation lies at 36° from a and the last at 26° from b, 86° apart.", "Up to 9 eV, the mean ε₂, smoothed by 0.1 eV, has 7 peaks, of which the lowest in energy and the most prominent are 8.9 at 2.7 eV, 2.3 at 3.8 eV, 2.6 at 5.2 eV and 2.5 at 6.4 eV.", "The mean index rises by 0.7312 from 656 to 486 nm, for an Abbe number of 2.0, which doesn't count, since the crystal absorbs at or near those wavelengths.", "Sunlight (AM1.5G) offers 7.2 mA/cm² above the band gap of 2.42 eV, of which a film 500 nm thick on a mirror, with no reflection at its front, absorbs 7.1. With only the radiative loss of a perfect absorber with that gap, a film's efficiency would be 13.8%.", "The remaining notes are on the crystal's structure and ground state.", "Its volume ends 7% smaller than in the measured structure from which it began. The calculation leaves out thermal and zero-point expansion.", "In our tests on crystals of molecules, so narrow a gap in r²SCAN+rVV10 was typically 25 to 40% narrower than HSE06's, which may itself be too narrow."]}, "run_times": {"this_property": ["HSE06 single point with band energies (64 atoms, 20 k-points, bands at 7 k-points): 45 s on 32 vCPUs (Intel Xeon).", "r²SCAN+rVV10 single point with independent-particle optics (64 atoms, 30 k-points, 275 bands, k·p interpolation between the k-points): 65 s on 16 vCPUs (Intel Xeon).", "r²SCAN+rVV10 single point with independent-particle optics (64 atoms, 30 k-points, 1 k-point for the optics, 83 empty bands): 39 s on 16 vCPUs (Intel Xeon).", "Together these used 52 vCPU-minutes."]}}